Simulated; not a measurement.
{"formula": "HfTi2Se6", "space_group": "P-31m", "property": "one free layer's structure and bands, and the energy to peel it off the crystal", "method": {"name": "r²SCAN+rVV10, with HSE06 for the gap that is marked so", "program": "dft", "known_error": "In our tests its exfoliation energies lay within the wide scatter of measurements for three crystals and 35% under the one measurement for a fourth, the gaps of 11 monolayers were on average a fifth narrower than tunnelling spectra give on a substrate (which itself narrows them), and the ionisation energies of three dichalcogenides were within 0.15 eV of the usual values on a substrate, so that with the narrow gaps their affinities came out 0.4 to 0.6 eV too large, while wide-gap BN's ionisation energy was 1.5 eV too small. Those tests were all without HSE06."}, "notes": ["The layer's other figures leave out spin–orbit coupling.", "The shortest contact between the crystal's layers is Se–Se.", "The layer was relaxed with about 14 Å of vacuum between its images, keeping its symmetry, and wasn't tested for distortions or unstable vibrations. Its cell is converged to about 0.3% by its stress, with any steps made between relaxations in fixed cells.", "The space group and the ground state are the bulk crystal's, as are the sizes of the errors in the later notes, though their warnings about the method hold for the layer too."], "caution": "Some of these results are doubtful; see the notes after them.", "values": {"exfoliation_energy_meV_per_Å2": 20.6, "exfoliation_energy_meV_per_atom": 78, "layer_band_gap_eV": 0.1, "layer_gap_is_direct": false, "layer_least_direct_gap_eV": 0.49, "layer_valence_top_at": "Γ", "layer_conduction_bottom_at": "M", "layer_band_gap_hse06_eV": 0.5, "layer_band_gap_with_spin_orbit_eV": 0.0, "layer_ionisation_energy_eV": 5.48, "layer_electron_affinity_eV": 5.38, "layer_magnetic_order": "none", "layer_thickness_between_outermost_nuclei_Å": 3.06, "layer_strain_when_freed_percent": 0.0, "layer_spacing_in_the_crystal_Å": 6.12, "shortest_contact_between_layers_Å": 3.63}, "structure": {"free_layer": {"layer_group_in_its_standard_setting": "p-31m", "cell": {"a": 6.271, "b": 6.271, "gamma": 120.0}, "columns": ["element", "x", "y", "height_Å"], "atoms": [["Hf", 0.0, 0.0, 0.0], ["Ti", 0.3333, 0.6667, 0.0], ["Ti", 0.6667, 0.3333, 0.0], ["Se", 0.0, 0.3438, -1.531], ["Se", 0.3438, 0.0, -1.531], ["Se", 0.6562, 0.6562, -1.531], ["Se", 0.0, 0.6562, 1.531], ["Se", 0.3438, 0.3438, 1.531], ["Se", 0.6562, 0.0, 1.531]], "relaxed_in": "r²SCAN+rVV10"}, "bulk_crystal": {"cell": {"a": 6.271, "c": 6.118}, "sites": [["Hf", "1a", 0, 0, 0], ["Ti", "2c", "1/3", "2/3", 0], ["Se", "6k", 0.3435, 0, 0.2503]], "relaxed_in": "r²SCAN+rVV10", "starting_structure": "a calculated one from the Alexandria database"}}, "ground_state": {"method": "r²SCAN+rVV10", "program": "dft", "energy_above_hull_meV_per_atom": 13, "magnetic_order": "none"}, "notes_on_the_results": {"notes": ["Where the edges lie is less sure than the gap, since other valleys may come close.", "In HSE06, by the DFT code, at the same positions and without spin–orbit coupling, the layer's gap is 0.50 eV, indirect by 0.49 eV. The crystal's gap in HSE06 is 0.35 eV.", "In the DFT code's r²SCAN+rVV10, the layer's gap is none, or under 0.05 eV, with spin–orbit coupling and 0.10 eV without. The coupling may have inverted the bands, which wasn't tested.", "The remaining notes are on the crystal's structure and ground state.", "The ground state's bands, in r²SCAN+rVV10, touch or overlap only slightly, and that functional can close a real gap.", "Spin–orbit coupling takes the ground state's density of states at the Fermi level from 0.05 to 0.10 per eV per atom."]}, "run_times": {"this_property": ["r²SCAN+rVV10 single point, 8 runs (9 atoms): from 9 s (81 k-points, spin-polarised, cell with vacuum) to 30 s (891 k-points) on 16 vCPUs (AMD EPYC), summing to 2.2 min.", "r²SCAN+rVV10 single point, 3 runs (9 atoms, cell with vacuum): from 9 s (25 k-points) to 14 s (32 k-points) on 4 vCPUs (AMD EPYC), summing to 34 s.", "r²SCAN+rVV10 relaxation in a fixed cell, 2 runs (9 atoms, 81 k-points, cell with vacuum, 4 steps): 9 s each on 16 vCPUs (AMD EPYC).", "r²SCAN+rVV10 single point with band energies, 2 runs (9 atoms, 25 k-points, bands at 47 k-points, cell with vacuum): 11 to 12 s each on 16 vCPUs (AMD EPYC).", "r²SCAN+rVV10 single point with band energies, 2 runs (9 atoms, 25 k-points, bands at 22 k-points, cell with vacuum): 17 to 18 s each on 4 vCPUs (AMD EPYC).", "HSE06 single point with band energies, 4 runs (9 atoms, 48 k-points): from 36 s (bands at 2 k-points) to 42 s (bands at 6 k-points) on 32 vCPUs, summing to 2.6 min.", "HSE06 single point with band energies, 2 runs (9 atoms, 81 k-points): 33 s (bands at 3 k-points) and 43 s (bands at 8 k-points) on 16 vCPUs (AMD EPYC).", "HSE06 single point (9 atoms, 48 k-points): 20 s on 32 vCPUs (AMD EPYC).", "HSE06 single point (9 atoms, 81 k-points): 21 s on 16 vCPUs (AMD EPYC).", "r²SCAN+rVV10+SOC single point with band energies (9 atoms, 32 k-points, bands at 9 k-points, cell with vacuum): 13 s on 16 vCPUs (AMD EPYC).", "Together these used 2.9 vCPU-hours."]}}